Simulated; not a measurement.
{"subject": "Diffusion of one Al adatom on Cu(110) under 3% of biaxial tension", "series": ["Adatoms on Cu(110) under 3% of biaxial tension, in which the adatom changes", "Al adatoms on Cu(110), under strain, in which the biaxial strain changes"], "substrate": "The cell has Cu₈₄ and one adatom, in 10.37 × 11.00 Å at 90°, and is 23.1 Å high. It was cut from the fcc crystal (a = 3.561 Å in r²SCAN+rVV10), with close-packed rows along x, and its lowest 36 atoms are held. The clean slab was relaxed in each semilocal method, also from one random shake, which found nothing lower by over 0.02 eV. No other reconstruction was tried, whatever the real face does.", "method": {"r²SCAN+rVV10": "Plane-wave PAW in the DFT code, with a cutoff of 450 eV (the middle of a smooth one), 3 × 3 k-points centred on Γ, Gaussian smearing of 0.15 eV extrapolated to zero, and a dipole correction. Sites and saddles were run without spin, unless a test of each found a lower magnetic state. Each site and saddle is converged to 0.03 eV/Å on DFT's own forces, and each saddle's DFT curvature along its path is negative or nearly zero, unless a doubt says otherwise. Forces had an SCF tolerance of 1e-6 eV an atom, which is looser than the default. Each energy had the default, and the program's search for lower electronic states.", "PBEsol": "Converged in the same way at its own lattice constant (+0.1%), with a cutoff of 420 eV. Its points began at r²SCAN+rVV10's, and it had no search of its own for other sites or paths.", "RPBE": "Converged in the same way at its own lattice constant (+3.2%), with a cutoff of 420 eV. Its points began at r²SCAN+rVV10's, and it had no search of its own for other sites or paths.", "search": "The learned potential PET-MAD-S v1.6.0, corrected to this case's 16 r²SCAN+rVV10 points, proposed the structures. From 7 unlike places it found 1 site and traced 2 paths between sites, and 2 exchanges with one surface atom, of which DFT followed the lowest if it came within about 0.6 eV of the hops. Every energy here is DFT's, but which sites a saddle joins, and the stability of each point in other directions, rest on that corrected potential.", "left_out": "The energies have no zero-point or thermal part, and no spin–orbit coupling. The cell is neutral, and the surface has no defects but those named."}, "known_errors": ["No measurement on a strained, capped, alloyed or partly covered metal was compared. Against 87 measured barriers on flat faces, mostly of metals, r²SCAN+rVV10's median error is 26% (0.08 eV), more often too high than too low, which misses our mark of 20%. Between cases that share an adatom or a substrate and differ by over 0.1 eV, it has the right order in 169 of 186 pairs, with a mean error of 47% of the mean difference. The measurements have errors too, and those of different laboratories sometimes differ severalfold. On the 67 that all three have, the median errors are 25% in r²SCAN+rVV10, 26% in PBEsol and 19% in RPBE.", "Against 26 measured adsorption energies of metal atoms, nearly all on metals, r²SCAN+rVV10's median error is 26% (0.53 eV; always guessing the measured median gives 15%), and it binds too strongly in 21. That misses our mark of 10%.", "A harder search from other starts, begun on another potential, was made for 24 random cases of this sort. It changed none of 31 barriers by over 0.03 eV, and 2 more had a value in only one of the searches. Rearranged structures are only met by chance, and it met one over 0.1 eV below the usual search's lowest in 1 of those cases. In one its lowest site was 1.6 eV (20%) higher.", "In 15 random cases on flat metals, two more layers with a finer k-mesh and more vacuum changed barriers by a mean of 0.01 eV (2% of their mean size) and at most 0.03 eV, and adsorption energies by a mean of 0.04 eV (1% or less of their mean size) and at most 0.14 eV. In 1 case the larger cell gave no barrier. In one more the two cells' lowest sites were unlike structures, 2.8 eV apart.", "In 11 random cases on flat metals, a wider cell changed barriers by a mean of 0.01 eV (3% of their mean size) and at most 0.07 eV, and adsorption energies by a mean of 0.04 eV (1% of their mean size) and at most 0.11 eV. In one more the two cells' lowest sites were unlike structures, 1.1 eV apart."], "meanings": "An adsorption energy is from the clean slab and the free atom, and is negative where the atom binds. A barrier for hopping is the highest saddle on the lowest route that was found from the adatom's lowest site to a copy of it, less that site's energy. A structure counts as rearranged, and not as a site, if an atom of the slab has left its place, or if the adatom lies over 2 Å below where it would touch the slab from above (by covalent radii). In an exchange the adatom takes a surface atom's place, and that atom becomes the adatom. Its barrier also counts from the lowest site.", "doubts": ["Some of these results are doubtful; see the notes after them."], "energies_eV": {"barrier for hopping, in the easiest direction": {"r²SCAN+rVV10": 0.162, "PBEsol": 0.169, "RPBE": 0.163}, "barrier for hopping, in any other direction": {"r²SCAN+rVV10": 1.127, "PBEsol": 1.132, "RPBE": 0.964}, "barrier for exchange with a surface atom": {"r²SCAN+rVV10": 0.194, "PBEsol": 0.192, "RPBE": 0.147}, "adsorption energy": {"r²SCAN+rVV10": -4.108, "PBEsol": -4.188, "RPBE": -3.348}, "adsorption energy in the rearranged structure": {"r²SCAN+rVV10": -4.421}}, "agreement_between_methods": ["The barrier for hopping spans 0.007 eV among these 3 methods, or 4% of their mean size.", "The adsorption energy spans 0.840 eV among these 3 methods, or 22% of their mean size.", "Of the easiest hop and exchange, the easiest hop is lower in r²SCAN+rVV10 and PBEsol, while the two lie within 0.02 eV in RPBE.", "They agree on the sign of each energy that more than one of them gives."], "rates_per_second": {"about": "At 25, 100, 250 and 400 °C, for crossing one copy of that saddle from the site that its barrier counts from, by transition-state theory with no tunnelling or recrossing. Every method takes r²SCAN+rVV10's prefactors, which treat the adatom alone, on a held slab, as a quantum harmonic oscillator. The prefactors haven't been checked against measurements, and an error of 0.1 eV in a barrier changes a rate 49-fold at 25 °C and 5.6-fold at 400 °C.", "hopping, in the easiest direction": {"prefactor": "3.2e12, 3.2e12, 3.2e12, 3.2e12 (from vibrations of 3.8, 6.7 and 7.6 THz at the site, and 7.1 and 8.7 THz across the saddle)", "note": "The barrier is under 3 kT from 400 °C in r²SCAN+rVV10, PBEsol and RPBE. The motion is then no longer by separate hops, and the rate is only a scale.", "r²SCAN+rVV10": "5.8e9, 2.1e10, 8.8e10, 2.0e11", "PBEsol": "4.4e9, 1.7e10, 7.5e10, 1.7e11", "RPBE": "5.6e9, 2.0e10, 8.6e10, 1.9e11", "fastest_over_slowest": "1.3, 1.2, 1.2, 1.1"}, "hopping, in any other direction": {"prefactor": "5.6e12, 5.5e12, 5.4e12, 5.4e12 (from vibrations of 3.8, 6.7 and 7.6 THz at the site, and 5.1 and 7.2 THz across the saddle)", "r²SCAN+rVV10": "4.9e-7, 3.3e-3, 7.5e1, 2.0e4", "PBEsol": "4.1e-7, 2.8e-3, 6.7e1, 1.8e4", "RPBE": "2.8e-4, 5.2e-1, 2.8e3, 3.3e5", "fastest_over_slowest": "6.9e2, 1.9e2, 42, 18"}, "exchange with a surface atom": {"prefactor": "3.2e12, 3.2e12, 3.2e12, 3.2e12 (assumed to be that for hopping in the easiest direction, so these rates may be tenfold off or more)", "note": "The barrier is under 3 kT from 400 °C in RPBE. The motion is then no longer by separate hops, and the rate is only a scale.", "r²SCAN+rVV10": "1.7e9, 7.6e9, 4.3e10, 1.1e11", "PBEsol": "1.8e9, 8.1e9, 4.5e10, 1.2e11", "RPBE": "1.0e10, 3.3e10, 1.2e11, 2.5e11", "fastest_over_slowest": "6.2, 4.3, 2.8, 2.2"}}, "routes_in_r²SCAN+rVV10": {"barrier for hopping, in the easiest direction": "The route runs along the close-packed rows. On the corrected potential the route has 1 move, of 2.6 Å, and advances by (2.6, 0.0) Å.", "barrier for hopping, in any other direction": "The route runs across the close-packed rows. On the corrected potential the route has 1 move, of 3.7 Å, and advances by (0.0, -3.7) Å.", "barrier for exchange with a surface atom": "On the corrected potential the Cu atom that is pushed out ends 4.5 Å from where the adatom was, across the close-packed rows."}, "sites_and_saddles_in_r²SCAN+rVV10": {"lowest site": {"place": "a hollow of the trough", "nearest_neighbours_A": "1 Cu at 2.38, 4 Cu at 2.50", "height_over_the_clean_slab's_outermost_atom_A": 1.15, "most_displaced_atom_of_the_slab": "Cu, by 0.16 Å", "adatom's_Bader_charge_e": 0.97, "adatom's_Hirshfeld_moment_muB": 0.0, "change_in_the_work_function_eV": -0.02, "atoms_around_the_adatom_A": "Al 0.00 0.00 0.00; Cu 0.00 0.00 -2.38; Cu 1.28 -1.85 -1.10; Cu 1.28 1.85 -1.10; Cu -1.28 1.84 -1.11; Cu -1.28 -1.84 -1.11; Cu 2.59 0.00 -2.20; Cu -2.60 0.00 -2.20; Cu 1.30 -1.85 -3.52; Cu 1.30 1.85 -3.52; Cu -1.31 -1.85 -3.52; Cu -1.31 1.85 -3.52"}, "saddle of the hop in the easiest direction": {"energy_over_the_lowest_site_eV": 0.162, "place": "a long bridge, in the trough", "nearest_neighbours_A": "2 Cu at 2.32, 2 Cu at 2.51", "height_over_the_clean_slab's_outermost_atom_A": 1.06, "most_displaced_atom_of_the_slab": "Cu, by 0.24 Å", "adatom's_Bader_charge_e": 1.11, "adatom's_Hirshfeld_moment_muB": 0.0, "change_in_the_work_function_eV": -0.05, "adatom's_rough_share_of_the_motion_along_the_path": 0.82, "atoms_around_the_adatom_A": "Al 0.00 0.00 0.00; Cu 0.00 2.07 -1.04; Cu 0.00 -2.08 -1.04; Cu 1.30 0.00 -2.15; Cu -1.30 0.00 -2.15; Cu 2.54 -1.84 -1.04; Cu -2.54 1.84 -1.04; Cu 2.54 1.84 -1.04; Cu -2.54 -1.84 -1.04; Cu 0.00 1.85 -3.44; Cu 0.00 -1.85 -3.44"}, "saddle of the hop in another direction": {"energy_over_the_lowest_site_eV": 1.127, "place": "a short bridge, on a row", "nearest_neighbours_A": "2 Cu at 2.35", "height_over_the_clean_slab's_outermost_atom_A": 1.86, "most_displaced_atom_of_the_slab": "Cu, by 0.12 Å", "adatom's_Bader_charge_e": 0.78, "adatom's_Hirshfeld_moment_muB": 0.0, "change_in_the_work_function_eV": -0.12, "adatom's_rough_share_of_the_motion_along_the_path": 0.97, "atoms_around_the_adatom_A": "Al 0.00 0.00 0.00; Cu -1.41 0.00 -1.87; Cu 1.41 0.00 -1.87; Cu 0.00 -1.81 -2.91; Cu 0.00 1.82 -2.91; Cu -1.29 -3.66 -1.85; Cu 1.30 -3.66 -1.85; Cu -1.29 3.66 -1.85; Cu 1.30 3.66 -1.85; Cu -3.91 0.00 -1.84; Cu 3.91 0.00 -1.84; Cu -2.61 -1.85 -2.94; Cu 2.61 -1.85 -2.94; Cu -2.61 1.85 -2.94; Cu 2.61 1.85 -2.94"}, "saddle of the exchange": {"energy_over_the_lowest_site_eV": 0.194, "nearest_neighbours_A": "1 Cu at 2.32, 1 Cu at 2.39, 1 Cu at 2.41, 1 Cu at 2.54, 1 Cu at 2.71", "height_over_the_clean_slab's_outermost_atom_A": 0.88, "most_displaced_atom_of_the_slab": "Cu, by 0.79 Å", "adatom's_Bader_charge_e": 1.15, "adatom's_Hirshfeld_moment_muB": 0.0, "change_in_the_work_function_eV": -0.04, "adatom's_rough_share_of_the_motion_along_the_path": 0.34, "atoms_around_the_adatom_A": "Al 0.00 0.00 0.00; Cu -0.34 -2.23 -0.56; Cu 1.09 0.40 -2.09; Cu -0.30 2.23 -0.87; Cu -1.59 0.34 -1.95; Cu 2.11 -1.47 -0.84; Cu 2.27 2.15 -0.86; Cu -2.79 -1.54 -0.85; Cu -0.28 -1.53 -3.14; Cu -2.87 2.17 -0.87; Cu -0.28 2.19 -3.27; Cu 3.61 0.31 -1.95; Cu 1.08 -3.42 -2.04"}, "end of the exchange": {"nearest_neighbours_A": "1 Cu at 2.49, 1 Cu at 2.50, 1 Cu at 2.51, 1 Cu at 2.53, 1 Cu at 2.57, 2 Cu at 2.60, 1 Cu at 2.65", "height_over_the_clean_slab's_outermost_atom_A": 0.11, "most_displaced_atom_of_the_slab": "Cu, by 2.52 Å, with its neighbours 1 Cu at 2.30, 1 Cu at 2.46, 1 Cu at 2.47, 1 Cu at 2.49, 1 Al at 2.50 Å", "place": "in the place of the atom that it pushed out", "adatom's_Bader_charge_e": 1.3, "adatom's_Hirshfeld_moment_muB": 0.0, "change_in_the_work_function_eV": -0.1, "atoms_around_the_adatom_A": "Al 0.00 0.00 0.00; Cu 0.00 -0.02 -2.49; Cu -1.34 -1.87 0.97; Cu 1.30 1.80 -1.18; Cu -1.30 1.81 -1.19; Cu 1.31 -1.87 -1.18; Cu -2.60 -0.02 -0.06; Cu 2.60 -0.03 -0.10; Cu -1.30 -1.88 -1.33; Cu -2.60 -0.02 -2.48; Cu 2.60 -0.03 -2.48; Cu 0.00 3.64 -0.11; Cu -0.02 -3.70 -0.07"}}, "clean_surface": {"work_function_eV": {"r²SCAN+rVV10": 4.5, "PBEsol": 4.54, "RPBE": 4.24}, "top_layer's_d_band_centre_from_the_Fermi_level_eV": {"r²SCAN+rVV10": {"Cu": -2.35}}}, "free_atom": {"moment_muB": {"r²SCAN+rVV10": 1.0, "PBEsol": 1.0, "RPBE": 1.0}}, "notes_on_the_results": {"doubts": ["The search met a structure in which the atom has gone beneath the surface, or displaced or reacted with its atoms, and which is 0.31 eV lower in r²SCAN+rVV10. So any barriers are those of a metastable adatom. In r²SCAN+rVV10 that structure is the exchange's end."]}, "run_times": ["r²SCAN+rVV10 relaxation of a bulk metal in the DFT code (1 atoms): 8 s on 8 vCPUs (AMD EPYC).", "r²SCAN+rVV10 relaxation of a clean slab (84 atoms): 434 s on 16 vCPUs (AMD EPYC).", "search for sites and paths on the learned potential PET-MAD-S v1.6.0 (85 atoms): 112 s on 8 vCPUs (Intel Xeon).", "r²SCAN+rVV10 single points that steer the search in the DFT code, 2 runs (85 atoms): 16 s each on one H100.", "search for sites and paths on the learned potential PET-MAD-S v1.6.0, corrected to the DFT points so far, 2 runs (85 atoms): 388 to 454 s each on 8 vCPUs (AMD EPYC).", "r²SCAN+rVV10 points that settle a minimum, and its search for lower states, in the DFT code, 2 runs (85 atoms): 38 to 47 s each on one H100.", "r²SCAN+rVV10 points that settle a saddle, and its search for lower states, in the DFT code, 3 runs (85 atoms): 48 to 52 s each on one H100.", "r²SCAN+rVV10 single point of a clean slab, with the search for lower states, in the DFT code (84 atoms): 837 s on 16 vCPUs (AMD EPYC).", "r²SCAN+rVV10 states of a free atom in the DFT code (1 atoms): 222 s on 8 vCPUs (AMD EPYC).", "r²SCAN+rVV10 single points for the adatom's vibrations in the DFT code, 3 runs (85 atoms): 22 to 25 s each on one H100.", "PBEsol relaxation of a bulk metal in the DFT code (1 atoms): 7 s on 8 vCPUs (AMD EPYC).", "PBEsol relaxation of a clean slab, 2 runs (84 atoms): 41 to 439 s each on 16 vCPUs (AMD EPYC).", "PBEsol single point of a clean slab, with the search for lower states, in the DFT code (84 atoms): 490 s on 16 vCPUs (AMD EPYC).", "PBEsol states of a free atom in the DFT code (1 atoms): 65 s on 8 vCPUs (AMD EPYC).", "PBEsol points that settle a minimum, and its search for lower states, in the DFT code (85 atoms): 31 s on one H100.", "PBEsol points that settle a saddle, and its search for lower states, in the DFT code, 3 runs (85 atoms): 33 to 55 s each on one H100.", "RPBE relaxation of a bulk metal in the DFT code (1 atoms): 6 s on 8 vCPUs (AMD EPYC).", "RPBE relaxation of a clean slab, 2 runs (84 atoms): 35 to 494 s each on 16 vCPUs (AMD EPYC).", "RPBE single point of a clean slab, with the search for lower states, in the DFT code (84 atoms): 509 s on 16 vCPUs (AMD EPYC).", "RPBE states of a free atom in the DFT code (1 atoms): 41 s on 8 vCPUs (AMD EPYC).", "RPBE points that settle a minimum, and its search for lower states, in the DFT code (85 atoms): 31 s on one H100.", "RPBE points that settle a saddle, and its search for lower states, in the DFT code, 3 runs (85 atoms): 31 to 44 s each on one H100."]}